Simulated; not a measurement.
{"formula": "ZrSe2", "space_group": "I4/m", "property": "electric field gradients and quadrupole couplings", "method": {"name": "r²SCAN+rVV10", "program": "dft", "known_error": "In our tests on 74 crystals, 83 quadrupole couplings of various elements lay typically 10% from the measured ones, and within 25% four times in five, though small ones can be far off."}, "notes": ["The gradients are for atoms at rest. Vzz is the tensor's principal value of largest size. A coupling is the size of eQVzz/h, for the isotope's tabulated quadrupole moment Q (Stone, IAEA, INDC(NDS)-0833, 2021). A site's number counts its element's sites in the structure's order."], "caution": "Some of these results are doubtful; see the notes after them.", "values": {"sites": {"Zr": {"Vzz_1e21_V_per_m2": -2.8, "asymmetry": 0.99, "isotope": "91Zr", "quadrupole_coupling_size_MHz": 11.9, "highest_NQR_line_MHz": 3.16}, "Se1": {"Vzz_1e21_V_per_m2": 3.73, "asymmetry": 0.1}, "Se2": {"Vzz_1e21_V_per_m2": 0.75, "asymmetry": 0.25}}}, "structure": {"cell": {"a": 13.777, "c": 3.814}, "sites": [["Zr", "8h", 0.1627, 0.3302, 0], ["Se", "8h", 0.0374, 0.6661, 0], ["Se", "8h", 0.3067, 0.6456, 0]], "relaxed_in": "r²SCAN+rVV10", "starting_structure": "a calculated one from the Open Quantum Materials Database"}, "ground_state": {"method": "r²SCAN+rVV10", "program": "dft", "energy_above_hull_meV_per_atom": 92, "magnetic_order": "none"}, "notes_on_the_results": {"notes": ["Where the asymmetry is near 1, Vzz's sign and axis say little.", "The remaining notes are on the crystal's structure and ground state.", "The crystal lies 92 meV per atom above another structure of this formula, one from the Materials Project in space group P-3m1.", "At its size, the gap in r²SCAN+rVV10 is typically 20 to 40% too narrow, by our tests, and can be under half the real one."]}, "run_times": {"this_property": ["r²SCAN+rVV10 single point with electric field gradients (12 atoms, 135 k-points): 27 s on 4 vCPUs (AMD EPYC)."]}}